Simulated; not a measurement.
{"formula": "YScRh", "space_group": "P-62m", "property": "plasma frequency and Fermi velocity", "method": {"name": "r²SCAN", "program": "The DFT code and BoltzTraP2 26.3.1", "known_error": "In our tests on 28 metals, its plasma frequencies missed the measured ones by 13% in the median and were mostly too high, most of all in the magnets Fe and FeSn, at 1.7 and 2.6 times the measured."}, "notes": ["BoltzTraP2 interpolated the bands from 1470 irreducible k-points. The sums over the Fermi surface are at 300 K, without spin–orbit coupling. The plasma frequency is Drude's, unscreened. All electrons are taken to have one mean free path λ, which isn't calculated. Correlations that make electrons heavier are left out."], "caution": "The crystal's structure or ground state is in some doubt; see the notes after the results.", "values": {"plasma_frequency_eV": 2.72, "rms_fermi_velocity_1e5_m_per_s": 2.21, "resistivity_times_mean_free_path_1e-16_ohm_m2": 16.0, "lowest_plasma_frequency_eV": 2.28, "highest_plasma_frequency_eV": 3.42, "resistivity_times_mean_free_path_along_best_axis_1e-16_ohm_m2": 10.3, "resistivity_times_mean_free_path_along_worst_axis_1e-16_ohm_m2": 22.0}, "structure": {"cell": {"a": 7.036, "c": 4.608}, "sites": [["Y", "3f", 0.4108, 0, 0], ["Sc", "3g", 0.7415, 0, 0.5], ["Rh", "1a", 0, 0, 0], ["Rh", "2d", "1/3", "2/3", 0.5]], "relaxed_in": "r²SCAN", "starting_structure": "a calculated one from the Alexandria database"}, "ground_state": {"method": "r²SCAN", "program": "dft", "energy_above_hull_meV_per_atom": 43, "magnetic_order": "none"}, "notes_on_the_results": {"notes": ["The plasma frequency is 2.28 eV in the ab plane and 3.42 along c, with a root mean square of 2.72. On their own k-mesh, these sums have 1.27 states per eV and atom at the Fermi level.", "The resistivity times λ is 22.0 × 10⁻¹⁶ Ω m² in the ab plane and 10.3 along c, with a harmonic mean of 16.0.", "The remaining notes are on the crystal's structure and ground state.", "The crystal lies 43 meV per atom above another structure of this formula, one built by analogy with a form of TbRhSb, in space group Pnma."]}, "run_times": {"this_property": ["r²SCAN single point with band energies (9 atoms, 324 k-points, bands at 48 k-points): 22 s on 4 vCPUs (Intel Xeon).", "r²SCAN single point with band energies, 8 runs (9 atoms, 324 k-points): from 8 s (bands at 112 k-points) to 42 s (bands at 600 k-points) on 16 vCPUs, summing to 3.2 min.", "BoltzTraP2, band interpolation and Boltzmann transport, 5 runs (9 atoms, 7 bands): from 3 s (48 irreducible k-points) to 20 s (1,470 irreducible k-points) on 4 vCPUs (AMD EPYC), summing to 38 s.", "Together these used 55 vCPU-minutes."]}}